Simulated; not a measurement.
{"material": "amorphous Hf₈₁Si₁₉ oxynitride with 36% N", "family": "amorphous high-κ oxides", "design": {"base": "Hf", "second": "Si", "second_percent": 19, "third": null, "third_percent": 0, "fourth": null, "fourth_percent": 0, "nitrogen": 36}, "nominal_atomic_percent": {"Hf": 30.06, "N": 22.64, "O": 40.25, "Si": 7.05}, "method": "One cell of this glass, which learned potentials quenched from the melt and DFT then relaxed. One cell's values scatter about the glass's. Springs kept the hot anions from pairing. So fast a quench leaves more disorder than a real glass has, and the composition may really crystallise or unmix. VASP then calculated the cells in r²SCAN+rVV10 at one k-point, without spin. A cell counts as relaxed if no force is over 0.15 eV/Å. A learned potential proposes how the ions follow a strain or a field, and directions in which it slides are pinned. That can leave one cell's modulus a fifth too high. The moduli are Voigt's averages, an upper bound. Neighbours are counted within 1.32 times the cation's usual distance to its three nearest anions, and their means are over the cations. The mean bond length averages each kind of bond's median. The formation energy is from the elements' crystals and molecules, whose runs had their own cutoff and k-meshes, with no correction. The electrons' responses are plain r²SCAN's. The spectrum is of independent electrons on a finer mesh, with the empty bands raised by HSE06's shift. Tauc's line is fitted where α is 30,000 to 200,000 per cm, and no gap is given where it ends well below the cells' lowest transitions. The index is at 633 nm, from ε∞ in a finite field, with that spectrum's dispersion.", "check_against_measurements": {"summary": "Against measurements on dense films and bulk glasses of oxides and oxynitrides, this method's mean error, and its root-mean-square error in a change, were: density 1% low and 5% (45 cases); Young's modulus 18% low and 21% (29 cases); index 1% high and 3% (34 cases); dielectric constant κ 3% low and 37% (76 cases); Tauc gap 13% low and 23% (31 cases, and 1 with no value). Over amorphous materials of all sorts, they were 1% high and 2% for 50 bond lengths, and 1% high and 13% for 53 coordination numbers. No formation energy or thermal conductivity was compared.", "properties": {"density": {"bar": "met", "least_change_taken_as_resolved": "12%"}, "Young's modulus": {"bar": "missed, with an error in a change of 21% (23% among films), against a bar of 11% and 64% for predicting no change", "least_change_taken_as_resolved": "26%"}, "refractive index": {"bar": "missed, with an error in a change of 4.1% among films, against a bar of 3.5% and 19% for predicting no change", "least_change_taken_as_resolved": "7%"}, "dielectric constant κ": {"bar": "missed, with an error in a change of 37% (45% among films), against a bar of 15% and 90% for predicting no change", "least_change_taken_as_resolved": "57%"}, "Tauc gap": {"bar": "missed, with an error in a change of 23%, against a bar of 9% and 39% for predicting no change", "least_change_taken_as_resolved": "26%"}, "mean bond length": {"bar": "missed, with an error in a change of 2.7% among films, against a bar of 2% and 22% for predicting no change", "least_change_taken_as_resolved": "4%"}, "mean coordination number": {"bar": "missed, with an error in a change of 13% (15% among films), against a bar of 10% and 69% for predicting no change", "least_change_taken_as_resolved": "17%"}}}, "atoms_in_the_cell": {"Hf": 29, "N": 22, "O": 39, "Si": 7}, "density_g_per_cm3": 8.531, "youngs_modulus_gpa": 150.915, "mean_coordination": 5.583, "mean_bond_length_angstrom": 2.068, "formation_energy_ev_per_atom": -2.784, "bulk_modulus_gpa": 119.568, "shear_modulus_gpa": 58.511, "failures": [], "structure_from_the_learned_potential": {"cubic_cell_side_angstrom": 10.735, "positions_angstrom": {"Hf": [[5.145, 2.174, 3.777], [10.67, 9.794, 3.038], [6.189, 5.09, 5.815], [3.258, 4.506, 1.597], [9.14, 1.63, 3.074], [0.102, 6.622, 2.324], [6.051, 2.657, 0.534], [9.95, 8.386, 9.936], [3.962, 7.945, 5.809], [6.536, 7.387, 8.172], [2.297, 1.575, 2.06], [0.77, 7.273, 5.392], [3.035, 4.964, 4.682], [9.341, 5.753, 8.129], [2.128, 7.081, 10.288], [1.528, 2.094, 4.897], [9.598, 0.901, 10.615], [4.547, 2.4, 6.836], [10.673, 4.155, 0.462], [2.321, 2.448, 9.552], [1.774, 4.962, 7.589], [9.829, 4.84, 4.472], [4.675, 4.962, 9.31], [7.837, 6.307, 0.518], [5.066, 7.847, 0.238], [9.709, 10.539, 6.384], [7.551, 2.575, 8.302], [8.206, 8.047, 5.346], [5.032, 10.037, 8.604]], "N": [[5.954, 0.962, 7.739], [1.259, 5.711, 0.911], [2.566, 3.154, 3.355], [9.398, 10.517, 4.403], [3.621, 8.729, 9.669], [7.783, 6.486, 6.626], [3.186, 1.173, 5.812], [5.266, 8.713, 7.122], [0.864, 5.565, 4.11], [5.453, 9.431, 1.562], [2.784, 0.312, 8.507], [7.201, 2.33, 2.796], [5.202, 3.873, 2.343], [9.5, 7.703, 1.077], [6.215, 6.356, 9.982], [4.242, 1.068, 2.382], [4.162, 8.464, 3.765], [2.475, 6.46, 6.141], [3.388, 3.505, 8.112], [1.04, 0.681, 3.305], [1.28, 8.171, 3.425], [4.638, 3.638, 5.188]], "O": [[6.311, 8.942, 9.628], [9.717, 4.94, 2.341], [9.488, 10.706, 1.655], [7.684, 9.729, 6.504], [7.46, 4.8, 4.079], [3.175, 6.095, 2.938], [7.384, 4.482, 1.237], [1.763, 3.777, 5.95], [6.202, 7.109, 1.929], [9.227, 5.154, 10.204], [6.847, 8.521, 4.026], [1.126, 9.141, 10.223], [0.783, 0.686, 6.545], [2.931, 6.053, 8.798], [0.347, 6.883, 9.012], [3.91, 5.971, 0.278], [2.932, 0.145, 0.45], [5.361, 0.818, 10.631], [4.059, 3.302, 10.718], [2.327, 9.238, 6.298], [6.424, 3.433, 6.908], [2.972, 8.066, 1.294], [9.391, 10.172, 9.248], [5.333, 5.821, 7.576], [10.1, 2.809, 4.443], [9.919, 2.464, 1.383], [8.444, 7.365, 9.11], [8.344, 1.314, 6.76], [9.523, 7.048, 4.208], [8.948, 3.862, 7.878], [0.606, 1.405, 9.927], [6.228, 3.595, 9.509], [10.598, 5.631, 6.543], [6.165, 0.941, 5.086], [4.812, 6.235, 5.001], [10.08, 8.545, 6.365], [1.807, 3.097, 0.774], [7.926, 1.911, 10.24], [0.91, 3.965, 9.207]], "Si": [[2.492, 9.962, 9.841], [2.896, 7.775, 2.882], [2.344, 0.066, 6.803], [4.612, 0.045, 1.132], [6.906, 0.461, 6.42], [5.686, 8.405, 2.918], [6.874, 4.051, 2.727]]}}, "structure_relaxed_by_dft": {"cubic_cell_side_angstrom": 10.706, "positions_angstrom": {"Hf": [[5.168, 2.127, 3.757], [10.546, 9.682, 3.088], [6.185, 5.097, 5.77], [3.233, 4.485, 1.566], [9.135, 1.658, 3.04], [0.18, 6.564, 2.319], [6.028, 2.669, 0.501], [9.97, 8.334, 9.821], [3.96, 7.919, 5.79], [6.545, 7.406, 8.096], [2.176, 1.563, 2.078], [0.771, 7.319, 5.425], [3.009, 4.945, 4.66], [9.294, 5.759, 8.03], [2.134, 7.059, 10.255], [1.416, 2.098, 4.916], [9.537, 0.852, 10.618], [4.508, 2.406, 6.798], [10.644, 4.132, 0.4], [2.329, 2.427, 9.52], [1.756, 4.967, 7.574], [9.776, 4.883, 4.514], [4.692, 4.981, 9.268], [7.863, 6.313, 0.485], [5.077, 7.837, 0.228], [9.715, 10.353, 6.79], [7.545, 2.58, 8.234], [8.25, 8.17, 5.267], [5.039, 10.04, 8.597]], "N": [[5.932, 0.993, 7.691], [1.29, 5.645, 0.866], [2.462, 3.142, 3.346], [9.444, 10.048, 4.678], [3.64, 8.734, 9.651], [7.786, 6.483, 6.556], [3.15, 1.162, 5.758], [5.229, 8.722, 7.103], [0.859, 5.553, 4.112], [5.425, 9.44, 1.543], [2.782, 0.33, 8.464], [7.187, 2.343, 2.746], [5.171, 3.851, 2.32], [9.583, 7.721, 1.024], [6.222, 6.357, 9.93], [4.149, 1.072, 2.394], [4.177, 8.445, 3.746], [2.466, 6.44, 6.131], [3.376, 3.512, 8.09], [0.816, 0.728, 3.298], [1.305, 8.164, 3.448], [4.64, 3.609, 5.138]], "O": [[6.32, 8.94, 9.599], [9.688, 4.96, 2.296], [9.318, 10.677, 1.724], [7.634, 9.637, 6.659], [7.443, 4.813, 4.03], [3.144, 6.087, 2.914], [7.345, 4.491, 1.188], [1.762, 3.754, 5.95], [6.271, 7.146, 1.909], [9.201, 5.126, 10.125], [6.842, 8.598, 4.007], [1.133, 9.127, 10.138], [0.751, 0.658, 6.568], [2.95, 6.047, 8.764], [0.38, 6.798, 8.984], [3.921, 5.971, 0.276], [2.893, 0.194, 0.428], [5.32, 0.829, 10.594], [4.051, 3.33, 10.658], [2.293, 9.188, 6.283], [6.401, 3.449, 6.875], [2.941, 8.053, 1.282], [9.458, 10.18, 9.046], [5.33, 5.85, 7.522], [10.017, 2.841, 4.45], [9.863, 2.451, 1.364], [8.42, 7.352, 9.09], [8.366, 1.248, 6.765], [9.542, 7.071, 4.198], [8.942, 3.859, 7.789], [0.571, 1.393, 9.964], [6.228, 3.59, 9.452], [10.594, 5.593, 6.506], [6.235, 0.885, 5.033], [4.78, 6.209, 4.965], [10.073, 8.364, 6.687], [1.803, 3.065, 0.756], [7.913, 1.875, 10.171], [0.905, 3.913, 9.165]], "Si": [[2.493, 9.954, 9.794], [2.9, 7.775, 2.874], [2.332, 0.065, 6.761], [4.554, 0.076, 1.14], [6.914, 0.426, 6.42], [5.691, 8.43, 2.894], [6.841, 4.062, 2.685]]}}, "run_times": ["melt and quench on the learned potential PET-MAD-S 1.6 (with VASP's single points, to correct its pressure), 6 runs (97 atoms): 3,283 to 7,360 s each on 4 vCPUs (AMD EPYC, Intel Xeon).", "r²SCAN+rVV10 relaxation in VASP, 6 runs (97 atoms): 333 to 913 s each on 16 vCPUs (AMD EPYC, Intel Xeon).", "r²SCAN response to a field in VASP, 4 runs (97 atoms): 1,292 to 2,498 s each on 16 vCPUs (AMD EPYC, Intel Xeon).", "r²SCAN+rVV10 force constants in VASP, 4 runs (97 atoms): 396 to 633 s each on 16 vCPUs (AMD EPYC).", "r²SCAN+rVV10 elastic constants in VASP, 6 runs (97 atoms): 822 to 1,423 s each on 16 vCPUs (AMD EPYC).", "HSE06 levels in VASP, 4 runs (97 atoms): 200 to 269 s each on 16 vCPUs (AMD EPYC).", "r²SCAN optical spectrum in VASP, 4 runs (97 atoms): 669 to 1,073 s each on 16 vCPUs (AMD EPYC, Intel Xeon)."]}